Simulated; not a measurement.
{"formula": "Bi2Te3", "space_group": "R-3m", "property": "a dopant's or impurity's charge states, levels and formation energy", "of": {"defect": "Ge on Bi's site"}, "series": ["Guests on Bi's site in Bi2Te3 (R-3m)", "Ge on Bi's site in different crystals"], "results": {"r²SCAN+rVV10": {"method": {"name": "r²SCAN+rVV10 supercell at one k-point, searched from several starting structures in PBEsol, corrected for its size, and set against HSE06's band edges, with the energies of the states that are stable or nearly so from a larger supercell of 95 atoms at four k-points", "program": "VASP 6.6.1 for the supercells and the alignment of the band edges, and our DFT code for the host's permittivities, gap in HSE06 and competing phases, with our own scripts for the search, the relaxations and the size correction", "known_error": "As it's run here, 23 levels of single acceptors were 0.20 eV from measured ones on average, or 48% of their mean depth, and mostly too deep. It gave no value for 1 more, which may be the harder ones. For impurities of all sorts it missed our pass mark in Ge, since it lacked over a fifth of the levels and it often mistook the change from one guest to another: 29 levels were 24% of the gap off on average, and mostly too high. The tests of the method as it's run here weren't blind: the calculation, and our rules for which values count, were refined after results on those cases had been seen, though nothing was fitted to them. With earlier builds and no larger supercell, a blind test missed our pass mark on 15 acceptors, whose depths were 0.20 eV from measured ones on average (75% of the mean depth), and mostly too large. Formation energies were checked only for 8 interstitial 3d metals in Si, and were 0.43 eV (16%) from measured ones on average, and mostly too low.", "formation_energies": "They are VASP's, all raised by 0.02 eV, which is our DFT code's difference from it on single points at a charge of −1, each with its own elements. That is because VASP's PAW files here are lighter."}, "values": {"host_band_gap_in_HSE06_eV": 0.84, "stable_charges": [0, -1], "transition_levels": [{"charges": "0/-1", "rests_on": "a hydrogen-like model with r²SCAN's band mass", "above_valence_band_eV": 0.0, "below_conduction_band_eV": 0.84, "kind": "shallow acceptor"}], "formation_energy_with_fermi_level_at_valence_band_top_eV": {"0": 0.68, "-1": 0.68}, "formation_energy_with_fermi_level_in_mid_gap_eV": 0.26, "growth_for_these_energies": {"favours_the_defect": "most", "chemical_potentials_from_elements_at_0_K_eV": {"Ge": 0.0, "Bi": -0.41}, "in_equilibrium_with": ["solid BiGeTe₃ (structure by analogy)"]}}, "bader_charges": {"method": "Bader's partition of r²SCAN+rVV10's density in our DFT code, on VASP's structures and spins, in units of e. They are usually much smaller than formal charges.", "by_the_cell's_charge": {"−1": {"guest": 0.42, "atom_that_it_replaces": 0.74, "nearest_neighbours": [{"element": "Te", "count": 6, "mean_charge": -0.53, "in_the_perfect_crystal": -0.54}]}}}, "second_code": {"method": "Our DFT code repeated the stable states in r²SCAN+rVV10 as single points on VASP's structures and spins, with its own PAW files and its own energies of the elements. It then searched each for a lower electronic state, with the spin free and the atoms held. The structures, the band edges, any change in a larger supercell and any hydrogen-like estimate are taken from the first calculation, so those aren't checked.", "formation_energy_from_the_elements_in_mid_gap": {"VASP_eV": 0.65, "dft_eV": 0.67, "difference_as_percent": 3.1}, "search_by_charge": {"−1": "It found no state more than 0.05 eV lower."}}}, "HSE06": {"method": {"name": "HSE06 supercell at one k-point, with the atoms relaxed from where r²SCAN+rVV10 left them after a search in PBEsol, and corrected for its size, with r²SCAN+rVV10's changes of energy in a larger supercell of 95 atoms at four k-points", "program": "Our DFT code, after the semilocal runs in VASP 6.6.1, with our own scripts for the search, the relaxations and the size correction", "known_error": "As it's run here, 22 levels of single acceptors were 0.12 eV from measured ones on average, or 29% of their mean depth. It gave no value for 2 more, which may be the harder ones. For impurities of all sorts it missed our pass mark in Ge, since it lacked over a fifth of the levels and it often mistook the change from one guest to another: 30 levels were 24% of the gap off on average, and mostly too high. The tests of the method as it's run here weren't blind: the calculation, and our rules for which values count, were refined after results on those cases had been seen, though nothing was fitted to them."}, "values": {"host_band_gap_eV": 0.86, "stable_charges": [1, -1], "further_charges_may_be_stable": true, "transition_levels": [{"charges": "+1/-1", "above_valence_band_eV": 0.05, "below_conduction_band_eV": 0.82}]}}, "DD-RSH-CAM": {"method": {"name": "DD-RSH-CAM supercell at one k-point, with the atoms relaxed from where r²SCAN+rVV10 left them after a search in PBEsol, and corrected for its size, with r²SCAN+rVV10's changes of energy in a larger supercell of 95 atoms at four k-points", "program": "Our DFT code, after the semilocal runs in VASP 6.6.1, with our own scripts for the search, the relaxations and the size correction", "known_error": "As it's run here, 20 levels of single acceptors were 0.53 eV from measured ones on average, or 122% of their mean depth, and mostly too deep. We count that as a miss. It gave no value for 4 more, which may be the harder ones. For impurities of all sorts it missed our pass mark in Ge, since it lacked over a fifth of the levels and it often mistook the change from one guest to another: 30 levels were 23% of the gap off on average, and mostly too high. The tests of the method as it's run here weren't blind: the calculation, and our rules for which values count, were refined after results on those cases had been seen, though nothing was fitted to them."}, "values": {"host_band_gap_eV": 0.7, "stable_charges": [0, -1], "transition_levels": [{"charges": "0/-1", "rests_on": "a hydrogen-like model with r²SCAN's band mass", "above_valence_band_eV": 0.0, "below_conduction_band_eV": 0.7, "kind": "shallow acceptor"}]}}}, "agreement": "The functionals r²SCAN+rVV10, HSE06 and DD-RSH-CAM agree that this defect can turn negative (an acceptor level), but not on whether it can also turn positive (a donor level): in r²SCAN+rVV10 and DD-RSH-CAM it is stable at a charge of 0 and −1; in HSE06 at +1 and −1. A level counts here however deep it is, and needn't dope the crystal. Further charges may be stable in HSE06. The one level that can be compared is (0/−1): r²SCAN+rVV10 and DD-RSH-CAM make it shallow by the same hydrogen-like model, and differ by under 1% of the gap. These results aren't independent: the hybrids start from r²SCAN+rVV10's structures and spins, or from each other's, and try no other charge, and r²SCAN+rVV10 takes HSE06's band edges.", "formation_energy_from_the_elements_in_mid_gap": {"about": "The guest comes from its element at 0 K, and any atom that it replaces returns to its own, so no compound limits their chemical potentials. The Fermi level is in the middle of HSE06's gap, and each method has its own lowest charge there. The elements have r²SCAN's structures and magnetic orders in each method, but for weak moments and moves worth under 0.05 eV, and any change that r²SCAN found in a larger supercell is added in each. Unless it's noted otherwise, the r²SCAN and rev-vdW-DF2 values are VASP's, shifted by our DFT code's difference from it on single points in r²SCAN. The HSE06 value comes from the same code and supercells as its levels, with no dispersion forces. The rev-vdW-DF2 value comes from single points in VASP on r²SCAN's structures and spins, at each charge within 0.5 eV of the lowest in r²SCAN. HSE06's and rev-vdW-DF2's formation energies haven't been checked against measurements.", "r²SCAN+rVV10": {"program": "VASP, shifted towards our DFT code", "charge": -1, "energy_eV": 0.67}, "HSE06": {"program": "our DFT code", "charge": -1, "energy_eV": 0.59, "by_charge_with_fermi_level_at_valence_band_top_eV": {"+1": 0.93, "−1": 1.02}}, "rev-vdW-DF2": {"program": "VASP, shifted towards our DFT code", "charge": -1, "energy_eV": 0.41}, "agreement": {"on_the_sign": "they agree", "spread_eV": 0.26, "spread_as_percent_of_the_mean_size": 47}}, "explaining_quantities": {"about": "These are for the first supercell, and the charges that came out stable, except those whose energy is only an estimate. Each functional relaxes from the last one's structure, and stops once it's predicted to gain under 8 meV more (16 in r²SCAN, after its first step), so distances may be a few hundredths of an Å off its own minimum, or still the last one's. One k-point can split bonds that should be equal, by as much as 6% for a soft centre in a narrow gap, and so a splitting of that size doesn't show a real distortion. A guest's move off its site may be false too. Orbitals are Kohn–Sham ones at the supercell's one k-point, which misses the band edges, and count from that functional's own valence-band top with no correction for the cell's charge, so they aren't transition levels. The nearest atoms needn't all be bonded.", "host_band_edges_on_r²SCAN+rVV10's_structure_with_the_mean_potentials_aligned": {"r²SCAN+rVV10": {"valence_band_top_eV": 0.0, "conduction_band_bottom_eV": 0.66}, "HSE06": {"valence_band_top_eV": -0.18, "conduction_band_bottom_eV": 0.66}}, "host_static_permittivity_in_r²SCAN_principal_values": [23.5, 102.9, 102.9], "r²SCAN+rVV10": {"moments_and_shares": "within VASP's atomic spheres", "nearest_atoms_of_the_replaced_atom_Å": {"Te": [3.05, 3.08, 3.11, 3.25, 3.27, 3.28]}, "by_charge": {"-1": {"no_atom_moved_in_this_functional": true, "nearest_atoms_Å": {"Te": [2.88, 2.89, 2.91, 3.23, 3.23, 3.24]}, "guest_off_its_site_Å": 0.02, "largest_move_of_a_host_atom_Å": 0.19, "the_cell's_moment_μB": 0, "highest_filled_orbital": {"eV": -0.24, "percent_on_the_guest": 7}, "lowest_empty_orbital": {"eV": 1.16, "percent_on_the_guest": 1}}}}, "HSE06": {"moments_and_shares": "Hirshfeld's and Voronoi's, in our DFT code", "nearest_atoms_of_the_replaced_atom_Å": {"Te": [3.05, 3.07, 3.09, 3.25, 3.27, 3.27]}, "by_charge": {"+1": {"nearest_atoms_Å": {"Te": [2.66, 2.67, 2.68, 2.68, 3.91, 4.0]}, "guest_off_its_site_Å": 0.76, "largest_move_of_a_host_atom_Å": 0.77, "the_cell's_moment_μB": 0, "highest_filled_orbital": {"eV": -0.34, "percent_on_the_guest": 1}, "lowest_empty_orbital": {"eV": 0.87, "percent_on_the_guest": 14}}, "-1": {"no_atom_moved_in_this_functional": true, "nearest_atoms_Å": {"Te": [2.87, 2.88, 2.9, 3.22, 3.23, 3.24]}, "guest_off_its_site_Å": 0.02, "largest_move_of_a_host_atom_Å": 0.19, "the_cell's_moment_μB": 0, "highest_filled_orbital": {"eV": -0.22, "percent_on_the_guest": 6}, "lowest_empty_orbital": {"eV": 1.44, "percent_on_the_guest": 1}}}}, "DD-RSH-CAM": {"moments_and_shares": "Hirshfeld's and Voronoi's, in our DFT code", "nearest_atoms_of_the_replaced_atom_Å": {"Te": [3.05, 3.08, 3.11, 3.25, 3.27, 3.28]}, "by_charge": {"-1": {"no_atom_moved_in_this_functional": true, "nearest_atoms_Å": {"Te": [2.88, 2.89, 2.91, 3.23, 3.23, 3.24]}, "guest_off_its_site_Å": 0.02, "largest_move_of_a_host_atom_Å": 0.19, "the_cell's_moment_μB": 0, "highest_filled_orbital": {"eV": -0.26, "percent_on_the_guest": 6}, "lowest_empty_orbital": {"eV": 1.26, "percent_on_the_guest": 1}}}}}, "structure": {"host": {"relaxed_in": "r²SCAN+rVV10", "relaxed_by": "our DFT code", "cell": {"a": 4.395, "c": 31.38}, "sites": [["Bi", "6c", 0, 0, 0.3984], ["Te", "3a", 0, 0, 0], ["Te", "6c", 0, 0, 0.2137]], "starting_structure": "a measured one from the Crystallography Open Database"}, "defect_in_r²SCAN+rVV10": {"supercell_vectors_Å": [[-10.987, 3.806, 0.0], [-2.197, 6.344, -10.46], [-2.197, -8.881, -10.46]], "the_16_nearest_atoms_from_the_guest_by_charge_Å": {"-1": [["Te", -0.03, 2.35, 1.66], ["Te", 2.04, -1.22, 1.64], ["Te", -2.08, -1.23, 1.62], ["Te", 2.15, 1.26, -2.05], ["Te", -2.15, 1.24, -2.07], ["Te", 0.01, -2.48, -2.09], ["Bi", 2.16, 3.75, -0.01], ["Bi", -2.2, 3.73, -0.01], ["Bi", -2.16, -3.76, -0.03], ["Bi", 4.34, 0.0, -0.02], ["Bi", 2.18, -3.77, -0.02], ["Bi", -4.35, -0.01, -0.02], ["Bi", -2.18, -1.24, -4.14], ["Bi", 2.23, -1.22, -4.13], ["Bi", 0.0, 2.57, -4.13], ["Te", 0.02, -2.48, 4.59]]}}}, "notes": {"on all the methods": ["Charges from +1 to −1 were calculated, in a supercell of 50 atoms whose images lie 11.6 Å apart. There, at one mean-value k-point, away from Γ, VASP relaxed 39 defect structures with PBEsol, and then, with r²SCAN+rVV10, the best at each charge that the defect held. A relaxation stops, often at its first step in the second functional, once it is predicted to gain under 4 meV more in the first or 8 meV in the second (16 after its first step), and that gain is counted. One that runs out of steps may have up to 50 meV left. The size correction (after Kumagai and Oba) uses a static permittivity of 23 to 103 by axis. Of the structures in PBEsol, 16 began from random distortions, at charges of +1 and −1, and eleven of these came to no usable end. Where PBEsol left other forms near the best there, the lowest few were relaxed in r²SCAN+rVV10 too. Last, two in PBEsol began from the best structure of a nearby charge. That stage found no clearly lower state that is counted.", "Only the nearest neighbours are listed, so longer bonds may be left out.", "Every value leaves out spin–orbit coupling, which in r²SCAN+rVV10 narrows the host's gap by 0.60 eV (88%).", "The host was relaxed with its symmetry kept. On a coarser k-mesh that both codes took, VASP's gap with the supercell's PAW files differs from our DFT code's in HSE06 by −0.060 eV (−7.1%), and in DD-RSH-CAM by −0.023 eV (−3.4%). The conduction-band bottom is set by our DFT code's gap, so depths below it from VASP's cells would change by as much against VASP's own.", "DD-RSH-CAM's share of exact exchange comes from the electronic permittivity in r²SCAN, and wasn't made self-consistent. Fitted to the screening in the random-phase approximation on r²SCAN's bands, its inverse range is 1.16 Å⁻¹.", "Spin–orbit coupling closes the host's gap in r²SCAN, or nearly does, and may invert its bands, so that gap's change may understate how far the edges move.", "The search can still miss a lower structure. In 91 settled defects of a random sample, twelve further random starting structures at each charge that they held lowered the least energy at some Fermi level by over 0.1 eV in 11, in r²SCAN's first supercell. The median of those falls was 0.4 eV (17% of the gap), and the largest 1.9 eV. Counting unstable charges too, 27 of 424 states fell by over 0.1 eV. This record's values include no such further random structures.", "To scale any error here, 0.1 eV is 12% of this crystal's gap in HSE06. The tests and other runs of ours that the methods' notes cite mostly used earlier builds of the programs."], "on r²SCAN+rVV10": ["Aligned by the mean electrostatic potential, HSE06's valence-band top lies 0.18 eV below r²SCAN+rVV10's, and its conduction-band bottom level with r²SCAN+rVV10's, whose gap is 0.66 eV with the supercell's settings. Unless it is said below, a deep level stays put while those edges move, so its depth changes by that edge's shift.", "With r²SCAN+rVV10, VASP also relaxed the states that are stable or nearly so in a larger supercell, of 95 atoms whose images lie 15.2 Å apart, and corrected them likewise. That changed their energies by −0.07 eV at +1 and −0.05 eV at −1. In that cell they and the perfect crystal were last relaxed with four k-points in place of one, which by itself changed their energies by up to 0.18 eV. The results include those changes, while the structures are the first cell's. Any other charge takes the change of the nearest one that was repeated. Counting from the valence-band top, the first cell alone gave (0/−1) shallow, under 0.01 eV from the valence-band top by a hydrogen-like model.", "The level (0/−1) is shallow: no deeper state of its hole was found by a search that began in PBEsol, and a hydrogen-like model with a calculated band mass of 0.22 free-electron masses binds it by under 0.01 eV. No positive state was found to be stable in the gap (though +1 misses by under 0.01 eV).", "At a charge of −1, it has 6 Te at 2.88 to 3.24 Å, where Bi had 6 Te at 3.06 to 3.26 Å.", "At a charge of +1 it or the atoms near it can rearrange, but the best such structure that was found misses being stable by 0.00 eV where it comes nearest: it has 4 Te at 2.67 to 2.72 Å, where Bi had 6 Te at 3.06 to 3.26 Å (of which 2 Te are now 3.90 to 3.98 Å away), and lies 0.8 Å off the site, and one Te atom has moved 0.7 Å towards the defect's site.", "These numbers aren't settled, and are only for information. With the Fermi level at the valence-band top, the formation energy came out at 0.68 eV at a charge of +1.", "With the Fermi level less than 0.16 eV below the conduction-band bottom its energy is below zero, so it would form until it had pushed the Fermi level back.", "The chemical potentials rest on energies at 0 K in r²SCAN+rVV10, by our DFT code, of the elements, the host and any competing phases, each relaxed within its symmetry and searched for lower magnetic states in small cells. Those phases were picked from lists of known and predicted crystals by earlier calculations and learned potentials' estimates, so one may have been missed. Unmeasured cells that seem to be only the host with a little of the guest weren't counted.", "The formation energy depends only on the difference between the two chemical potentials, and other pairs may give the same.", "The potentials depend on a compound of which our lists have no measured structure. If it isn't really so stable, the defect would usually cost less."], "on HSE06": ["Our DFT code then relaxed the perfect cell and three of the defect's structures in HSE06, on the same lattice but without dispersion forces. The perfect cell's atoms moved by up to 0.03 Å, which gained 0.03 eV, and the defect's structures were given the same moves beforehand. The valence-band top and the gap of 0.86 eV are HSE06's by our DFT code for the crystal's own cell, whose atoms were relaxed likewise, but on a k-mesh and with its symmetry kept. That widened the gap by 0.02 eV.", "At each structure's end our DFT code searched for a lower electronic state, with the net spin free. The atoms were held in that search, so it can miss a state that is lower only once they have moved. For the states that count it found none more than 0.03 eV lower.", "With r²SCAN+rVV10, VASP also relaxed the states that are stable or nearly so in a larger supercell, of 95 atoms whose images lie 15.2 Å apart, and corrected them likewise. That changed their energies by −0.07 eV at +1 and −0.05 eV at −1. In that cell they and the perfect crystal were last relaxed with four k-points in place of one, which by itself changed their energies by up to 0.18 eV. HSE06 wasn't run in that cell, and its energies at those charges are given the same changes. Any other charge takes the change of the nearest one that was repeated.", "As the Fermi level rises through the gap, the defect's charge goes from +1 to −1. (+1/−1) lies 0.05 eV above the valence-band top and 0.82 eV below the conduction-band bottom. It takes more than one electron at once, but there the charge 0 lies 0.05 eV higher by a hydrogen-like estimate, so near that a negative U isn't shown.", "Counting from the valence-band top, the study from r²SCAN+rVV10's energies, in HSE06's gap of 0.84 eV on r²SCAN's structure, has (0/−1) shallow, under 0.01 eV from the valence-band top by a hydrogen-like model.", "At a charge of −1, it has 6 Te at 2.87 to 3.24 Å, where Bi had 6 Te at 3.05 to 3.25 Å. At a charge of +1, it has 4 Te at 2.66 to 2.68 Å, where Bi had 6 Te at 3.05 to 3.25 Å (of which 2 Te are now 3.91 to 4.00 Å away), and lies 0.8 Å off the site, and one Te atom has moved 0.8 Å towards the defect's site.", "The defect's own relaxation in HSE06 gained 0.03 eV at +1, 0.00 eV at 0 and 0.00 eV at −1.", "A charge of 0 came out stable in r²SCAN, and here its energy is only an estimate, so the level that skips it may be false.", "The level (+1/−1) lies so near the valence-band top that the charge +1 may not be stable."], "on DD-RSH-CAM": ["Our DFT code then relaxed the perfect cell and three of the defect's structures in DD-RSH-CAM, on the same lattice but without dispersion forces. The perfect cell's atoms hardly moved. The valence-band top and the gap of 0.70 eV are DD-RSH-CAM's by our DFT code for the crystal's own cell, whose atoms were relaxed likewise, but on a k-mesh and with its symmetry kept. That hardly changed the gap. DD-RSH-CAM's share of exact exchange falls from 100% at short range to 4% at long range, which is the inverse of the crystal's electronic permittivity, and is half way between at 0.4 Å.", "At each structure's end our DFT code searched for a lower electronic state, with the net spin free. The atoms were held in that search, so it can miss a state that is lower only once they have moved. For the states that count it found none more than 0.03 eV lower.", "With r²SCAN+rVV10, VASP also relaxed the states that are stable or nearly so in a larger supercell, of 95 atoms whose images lie 15.2 Å apart, and corrected them likewise. That changed their energies by −0.07 eV at +1 and −0.05 eV at −1. In that cell they and the perfect crystal were last relaxed with four k-points in place of one, which by itself changed their energies by up to 0.18 eV. DD-RSH-CAM wasn't run in that cell, and its energies at those charges are given the same changes. Any other charge takes the change of the nearest one that was repeated.", "As the Fermi level rises through the gap, the defect's charge goes from 0 to −1. (0/−1) is shallow: no deeper state of its hole was found, and a hydrogen-like model with a calculated band mass of 0.22 free-electron masses binds it by under 0.01 eV. No positive state was found to be stable in the gap (though the crossing (+1/−1) lies only 0.08 eV inside the valence band).", "Counting from the valence-band top, the study from r²SCAN+rVV10's energies, in HSE06's gap of 0.8 eV, has (0/−1) shallow, under 0.01 eV from the valence-band top by a hydrogen-like model.", "At a charge of −1, it has 6 Te at 2.88 to 3.24 Å, where Bi had 6 Te at 3.06 to 3.26 Å.", "At a charge of +1 it can rearrange, but the best such structure that was found misses being stable by 0.17 eV where it comes nearest: it has 4 Te at 2.67 to 2.70 Å, where Bi had 6 Te at 3.06 to 3.26 Å (of which 2 Te are now 3.91 to 4.00 Å away), and lies 0.8 Å off the site, and one Te atom has moved 0.8 Å towards the defect's site.", "The defect's own relaxation in DD-RSH-CAM gained 0.01 eV at +1, 0.00 eV at 0 and 0.00 eV at −1.", "A shallow level's depth isn't the hybrid's own, since the model takes the mass and permittivity that the study in r²SCAN used."]}, "run_times": ["HSE06 single point, with a search for lower states, in our DFT code (50 atoms): 195 s on 8 vCPUs (AMD EPYC).", "HSE06 relaxation, with a search for lower states, in our DFT code (50 atoms): 16 s on one H200.", "HSE06 band edges of the host in our DFT code, 2 runs (5 atoms): 8 to 13 s each on 16 vCPUs (AMD EPYC, Intel Xeon).", "HSE06 relaxation of the host's own cell in our DFT code (5 atoms): 56 s on 8 vCPUs (Intel Xeon).", "HSE06 relaxation, with a search for lower states, in our DFT code, 3 runs (50 atoms): 293 to 679 s each on 8 vCPUs (AMD EPYC).", "DD-RSH-CAM single point, with a search for lower states, in our DFT code (50 atoms): 228 s on 8 vCPUs (AMD EPYC).", "DD-RSH-CAM relaxation, with a search for lower states, in our DFT code, 4 runs (50 atoms): 136 to 2,330 s each on 8 vCPUs (AMD EPYC, Intel Xeon).", "DD-RSH-CAM band edges of the host in our DFT code (5 atoms): 8 s on 16 vCPUs (AMD EPYC).", "DD-RSH-CAM relaxation of the host's own cell in our DFT code (5 atoms): 15 s on 8 vCPUs (AMD EPYC).", "HSE06 single point of a reference in our DFT code, 2 runs (2 atoms): 16 s each on 8 vCPUs (AMD EPYC).", "r²SCAN+rVV10 single point, with a search for lower states, in our DFT code, 2 runs (50 atoms): 58 to 72 s each on 8 vCPUs (AMD EPYC, Intel Xeon).", "r²SCAN+rVV10 single point of a reference in our DFT code, 2 runs (2 atoms): 5 to 13 s each on 8 vCPUs (Intel Xeon)."]}